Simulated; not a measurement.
{"formula": "La5O2NS4", "space_group": "C2/m", "property": "point defect", "of": {"defect": "S on N's site"}, "method": {"name": "HSE06 supercell at one k-point, with the atoms held where r²SCAN left them after a search in PBEsol, and corrected for its size", "program": "VASP 6.6.1, with our DFT code for the band gap and the permittivities, and pydefect 0.10.1 for the correction", "known_error": "This sort of defect wasn't checked systematically, but donors' levels deeper than 0.1 eV were 0.3 eV from measured ones on average, and anion vacancies' 0.5 eV."}, "notes": ["Charges from +1 to −1 were calculated, in a supercell of 72 atoms whose images lie 10.0 Å apart. There, at one mean-value k-point, away from Γ, VASP relaxed eight defect structures with PBEsol, and then, with r²SCAN, the best at each charge that the defect held. A relaxation stops, often at its first step in the second functional, once it is predicted to gain under 4 meV more in the first or 8 meV in the second, and that gain is counted. One that runs out of steps may have up to 50 meV left. The size correction (after Kumagai and Oba) uses a static permittivity of 19 to 21 by axis.", "Only the nearest neighbours are listed, so longer bonds may be left out.", "The remaining notes are on the crystal's structure and ground state.", "The gap in r²SCAN is typically 20 to 30% too narrow, by our tests."], "caution": "Some of these results are doubtful; see the notes after them.", "values": {"host_band_gap_eV": 2.27, "stable_charges": [1, 0], "transition_levels": [{"charges": "+1/0", "above_valence_band_eV": null, "below_conduction_band_eV": null}]}, "structure": {"cell": {"a": 15.784, "b": 4.097, "c": 16.79, "beta": 101.04}, "sites": [["La", "4i", 0.0165, 0, 0.1673], ["La", "4i", 0.0778, 0, 0.5933], ["La", "4i", 0.2667, 0, 0.2064], ["La", "4i", 0.3592, 0, 0.5859], ["La", "4i", 0.3756, 0, 0.9755], ["O", "4i", 0.1379, 0, 0.0964], ["O", "4i", 0.4966, 0, 0.0857], ["N", "4i", 0.0728, 0, 0.4504], ["S", "4i", 0.1785, 0, 0.9005], ["S", "4i", 0.2869, 0, 0.4058], ["S", "4i", 0.3424, 0, 0.7567], ["S", "4i", 0.453, 0, 0.2836]], "relaxed_in": "r²SCAN", "starting_structure": "a calculated one from the Materials Project"}, "ground_state": {"method": "r²SCAN", "program": "our DFT code", "energy_above_hull_meV_per_atom": 3, "magnetic_order": "none"}, "notes_on_the_results": {"notes": ["VASP then ran HSE06 on three of the defect's structures and on the perfect cell, with the atoms held. Those are the states that were stable in r²SCAN or might become so, and the hybrid hasn't tested any other charge. The valence-band top is the perfect cell's highest level, moved by r²SCAN's step from its k-point to the true top, and the gap of 2.3 eV is HSE06's by our DFT code.", "A carrier is widely spread in the hybrid. In so small a cell its exchange with itself and the size correction then make its level too deep, so that isn't settled.", "As the Fermi level rises through the gap, the defect's charge goes from +1 to 0. (+1/0) isn't settled, and came out 2.21 eV above the valence-band top and 0.06 eV below the conduction-band bottom. No negative state was found to be stable in the gap.", "Counting from the valence-band top, the study from r²SCAN's energies, in the same gap, has (+1/0) shallow, about 0.045 eV from the conduction-band bottom by a hydrogen-like model.", "At a charge of +1, it has 4 La at 2.67 to 2.75 Å and 1 N at 3.22 Å, where N had 4 La at 2.35 to 2.44 Å and 1 N at 3.08 Å. At a charge of 0, with one unpaired electron, it has 4 La at 2.66 to 2.74 Å and 1 N at 3.23 Å, where N had 4 La at 2.35 to 2.44 Å and 1 N at 3.08 Å.", "At a charge of 0 a carrier has a wide orbital, which in so small a cell gains up to 0.08 eV too much by exchange with itself, so it may be bound that much less.", "Much of the conduction-band bottom lies on La, whose 4f levels r²SCAN misplaces, so the defect's levels are less sure than usual."]}, "run_times": {"this_property": ["Our DFT code, r²SCAN single point (24 atoms, 24 k-points): 19 s on 4 vCPUs (Intel Xeon).", "Our DFT code, HSE06 single point with band energies (24 atoms, 24 k-points, bands at 3 k-points): 4.4 min on 32 vCPUs (Intel Xeon).", "Our DFT code, r²SCAN single point with band energies (24 atoms, 40 k-points, bands at 4 k-points): 13 s on 16 vCPUs (Intel Xeon).", "Our DFT code, r²SCAN DFPT Γ-point phonons, permittivity and Born charges with their ground state (24 atoms, 40 k-points, 160-point k-mesh for the field's response in a reduced basis): 66 min on 16 vCPUs (AMD EPYC).", "pydefect, finite-size charge corrections, 8 runs: 2 s each on 4 vCPUs, summing to 16 s.", "Its runs, timed or not, include those on the perfect crystal, and the semilocal search for the defect's structures."]}}